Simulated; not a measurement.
{"formula": "Rb2InTiBr6", "space_group": "P2_1/c", "property": "magnetic ground state among collinear orders", "method": {"name": "r²SCAN+U+rVV10 (U = 1.4 eV on Ti)", "program": "dft", "known_error": "On oxides and halides with a U in our tests, it told rightly whether a magnet has a net moment or is an antiferromagnet in 158 of 184, missed measured ordered moments by 0.3 μB on average, and gave an order to 10 of 11 that really have none. Its competing phases and elements may have used any of our builds. Put on one zero, their energies agreed within 0.13 meV per atom in nine of ten, but about one magnetic run in fifty ended in another state."}, "notes": ["The moments are spins alone, and a site's is that within a sphere whose radius is about 0.4 of its atom's shortest bond.", "In our tests on five chlorides and bromides, the gap in r²SCAN with a U was up to 1.5 eV too narrow.", "A U can give moments to a compound with one d electron that really has none, as it does the metal SrVO₃, and VO₂, whose ions really pair."], "caution": "Some of these results are doubtful; see the notes after them.", "structure": {"cell": {"a": 7.553, "b": 8.142, "c": 13.238, "beta": 123.23}, "sites": [["Rb", "4e", 0.2177, 0.0844, 0.7519], ["In", "2a", 0, 0, 0], ["Ti", "2d", 0.5, 0, 0.5], ["Br", "4e", 0.1676, 0.1669, 0.4574], ["Br", "4e", 0.2953, 0.7239, 0.4567], ["Br", "4e", 0.367, 0.0139, 0.2734]], "relaxed_in": "r²SCAN+U+rVV10 (U = 1.4 eV on Ti)", "starting_structure": "a calculated one from the Alexandria database"}, "values": {"magnetic_order": "antiferromagnetic", "kind_of_order_is_decided_in_this_method": true, "net_moment_μB_per_formula_unit": 0.0, "site_moments_μB": {"Ti": [0.9, -0.9]}, "list_of_orders": [{"order": "the ground state's order (spins opposed in all of the Ti–Ti pairs at 7.55 Å and none at 7.77 Å)", "energy_meV_per_magnetic_atom": -0.6}, {"order": "spins opposed in all of the Ti–Ti pairs at 7.55 Å and all at 7.77 Å", "energy_meV_per_magnetic_atom": -0.4}, {"order": "spins opposed in none of the Ti–Ti pairs at 7.55 Å and half at 7.77 Å", "energy_meV_per_magnetic_atom": -0.3}, {"order": "spins opposed in all of the Ti–Ti pairs at 7.55 Å and half at 7.77 Å", "energy_meV_per_magnetic_atom": -0.2}, {"order": "parallel spins", "energy_meV_per_magnetic_atom": 0}]}, "ground_state": {"method": "r²SCAN+U+rVV10", "program": "dft", "energy_above_hull_meV_per_atom": 27}, "notes_on_the_results": {"notes": ["By their coarse meshes of k-points, the list's energies can be several meV off.", "Spins are opposed in all of the Ti–Ti pairs at 7.55 Å and in none at 7.77 Å. The spins form alternating (100) layers, 6.3 Å apart. With its spins parallel, the net moment is 1.00 μB per formula unit, which counts the spin outside the spheres too. The spins lie 7.6 Å or more apart and hardly couple, so they would be paramagnetic at all but the lowest temperatures.", "This is the lowest state found from seven collinear starts. The list's distances and energies, per Ti, are from rougher runs with fewer k-points, on the structure relaxed from parallel spins. With the full k-points, and relaxed only where that promised a gain, this state lies 0.5 meV per Ti below parallel spins. Relaxing this order promised next to no gain, so its structure is the one to which the parallel start relaxed. The list leaves out further states, from −0.1 up.", "The electrons with a U may settle in several states, and this is the lowest that a search found in this cell."]}}